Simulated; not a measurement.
{"material": "monolayer HfS₂ on Mo(111)", "family": "contacts to monolayer semiconductors", "design": {"channel": "HfS2", "contact": "Mo", "face": "(111)"}, "system": "monolayer HfS₂ on Mo(111)", "channel": "HfS₂", "contact": "Mo", "contact_structure": "bcc", "contact_face": "(111)", "method": "One unstrained sheet on a slab of the contact, relaxed in r²SCAN+rVV10 by our DFT code, with 0.1 eV of Gaussian smearing, from a structure that the learned potential PET-MAD had chosen and relaxed. The free sheet's HSE06 band edges, with spin–orbit shifts from r²SCAN in VASP, are placed by the electrostatic potential at the sheet's innermost atoms. The values are the cells' weighted mean.", "check_against_measurements": {"summary": "Against published spectra of 18 monolayers on clean conductors (such as those of Bruix et al.), hole barriers were 0.20 eV off (root mean square, and 0.64 at worst), and the change from one channel to another 0.13 eV off, while three monolayer transistors' electron barriers (Xing et al. and Liu et al.) were 0.16 to 0.63 eV under the calculated ones. The change from one contact to another is much less sure: in those spectra it was 0.23 eV off, no better than predicting no change (0.20), and in devices, mostly of thicker flakes that were calculated as one sheet, it was 0.34 eV off against 0.42, a gain that rests on one laboratory's series, with only 5 of 14 large calculated changes measured at half their size or more. One more measured contact gave no result, as its relaxation didn't settle. A later comparison, with one spectrum each of MoSSe, WSSe, PtTe₂, phosphorene, arsenene and PbI₂ (such as that of Sakano et al.), was worse: their hole barriers were 0.38 eV off (0.73 for phosphorene), and a change of channel 0.41 eV, against 0.73 for predicting none. Beyond those, only the dichalcogenides of Mo and W, PtSe₂, InSe and GaSe were compared. The other properties, the metallic compounds and most of the other contacts weren't.", "properties": {"electron barrier": {"bar": "missed, with an error of 0.23 eV in a change of contact in spectra, against 0.20 for predicting no change, though it met the bar in devices and, over all the spectra, for a change of channel", "least_change_taken_as_resolved": "0.45 eV"}, "hole barrier": {"bar": "missed, with an error of 0.23 eV in a change of contact in spectra, against 0.20 for predicting no change, though it met the bar in devices and, over all the spectra, for a change of channel", "least_change_taken_as_resolved": "0.45 eV"}}, "failed": {"a barrier's change between two contacts, against spectra": "an error in a change of 0.23 eV, against a bar of 0.40 and 0.20 for predicting no change, though it beat that against devices"}}, "limits": "This is an ideal, clean and static contact to an undoped sheet, unlike a metal that is evaporated straight onto one. The free sheet's edges are moved rigidly, which leaves out the contact's screening of the gap and the mixing of their states. Barriers read from transistors can be far lower. Only pure Fe, Co and Ni have spin, and no charge density wave is looked for, though a contact's free top layer can relax into one. The sheet can shift one thin slab's work function by up to about 0.3 eV.", "caution": "Some of these results are doubtful; see the notes after them.", "definitions": "The electron barrier is the sheet's conduction edge less the Fermi level, and the hole barrier the Fermi level less its valence edge. The spacing is between the two facing planes of atoms. The work of separation parts the two without letting either relax.", "free_sheet": {"structure": "1T", "lattice_A": [3.633, 3.633], "ionisation_energy_eV": 6.946, "electron_affinity_eV": 4.893}, "values": {"electron_barrier_eV": 0.354, "hole_barrier_eV": 1.699, "work_function_of_slab_underside_eV": 4.003, "vacuum_level_change_on_adding_sheet_eV": 1.022, "rigid_work_of_separation_J_per_m2": 2.204, "spacing_between_outer_planes_A": 1.642}, "cells": [{"contact_thickness": "9 planes", "contact_strains": [-0.0178, -0.0178], "area_A2": 148.61, "weight": 0.5, "values": {"electron_barrier_eV": 0.36, "hole_barrier_eV": 1.693, "work_function_of_slab_underside_eV": 3.963, "vacuum_level_change_on_adding_sheet_eV": 1.061, "rigid_work_of_separation_J_per_m2": 2.216, "spacing_between_outer_planes_A": 1.635}, "largest_force_eV_per_A": 0.029, "structure_from_learned_potential": {"cell_A": [[-3.633, 12.586, 0.0], [-9.083, -9.439, 0.0], [0.0, 0.0, 25.913]], "symbols": ["Hf", "S", "S", "Hf", "S", "S", "Hf", "S", "S", "Hf", "S", "S", "Hf", "S", "S", "Hf", "S", "S", "Hf", "S", "S", "Hf", "S", "S", "Hf", "S", "S", "Hf", "S", "S", "Hf", "S", "S", "Hf", "S", "S", "Hf", "S", "S", "Mo", "Mo", "Mo", "Mo", "Mo", "Mo", "Mo", "Mo", "Mo", "Mo", "Mo", "Mo", "Mo", "Mo", "Mo", "Mo", "Mo", "Mo", "Mo", "Mo", "Mo", "Mo", "Mo", "Mo", "Mo", "Mo", "Mo", "Mo", "Mo", "Mo", "Mo", "Mo", "Mo", "Mo", "Mo", "Mo", "Mo", "Mo", "Mo", "Mo", "Mo", "Mo", "Mo", "Mo", "Mo", "Mo", "Mo", "Mo", "Mo", "Mo", "Mo", "Mo", "Mo", "Mo", "Mo", "Mo", "Mo", "Mo", "Mo", "Mo", "Mo", "Mo", "Mo", "Mo", "Mo", "Mo", "Mo", "Mo", "Mo", "Mo", "Mo", "Mo", "Mo", "Mo", "Mo", "Mo", "Mo", "Mo", "Mo", "Mo", "Mo"], "positions_A": [[-15.71, -0.703, 17.253], [-15.865, 1.408, 18.625], [-13.868, 0.344, 15.81], [-17.516, 2.438, 16.963], [-17.633, 4.45, 18.48], [-15.424, 3.343, 15.671], [-19.364, 5.579, 16.988], [-19.3, 7.531, 18.649], [-17.408, 6.587, 15.546], [-13.872, 2.371, 17.441], [-14.096, 4.454, 18.89], [-12.041, 3.7, 16.166], [-15.786, 5.457, 17.171], [-15.809, 7.574, 18.691], [-13.724, 6.483, 16.161], [-17.557, 8.734, 17.266], [-17.543, 10.825, 18.7], [-15.734, 9.728, 15.819], [-12.094, 5.574, 17.922], [-12.068, 7.866, 18.903], [-10.478, 6.539, 16.177], [-13.98, 8.729, 17.451], [-13.818, 10.935, 18.636], [-12.372, 9.586, 15.683], [-15.726, 11.853, 17.257], [-15.604, 13.939, 18.699], [-13.946, 13.086, 15.548], [-8.412, 5.632, 17.472], [-8.499, 7.803, 18.696], [-6.682, 6.643, 15.83], [-10.358, 8.84, 17.196], [-10.28, 10.953, 18.476], [-8.588, 9.665, 15.544], [-12.101, 11.846, 16.974], [-11.97, 13.901, 18.49], [-10.282, 12.917, 15.445], [-13.767, 15.025, 17.213], [-13.759, 16.994, 18.913], [-12.1, 16.385, 15.708], [-2.507, 8.347, 14.083], [-5.442, 5.337, 14.073], [-1.199, 4.24, 13.969], [-8.494, 1.913, 14.224], [-4.393, 1.148, 14.238], [-0.039, -0.009, 13.968], [-7.097, -2.017, 14.232], [-6.574, 9.395, 14.08], [-9.663, 6.268, 13.961], [-10.912, 1.412, 13.232], [-4.845, 7.692, 13.155], [-9.643, -2.756, 13.248], [-7.867, 4.488, 13.25], [-3.616, 3.498, 13.233], [-8.48, -6.993, 13.189], [-6.665, 0.353, 13.075], [-2.48, -0.679, 13.245], [-5.455, -3.86, 13.232], [-10.294, 3.846, 12.331], [-4.239, 10.139, 12.331], [-9.083, -0.35, 12.331], [-7.266, 6.992, 12.331], [-3.028, 5.943, 12.331], [-7.872, -4.545, 12.331], [-6.055, 2.797, 12.331], [-1.817, 1.748, 12.331], [-4.844, -1.398, 12.331], [-6.055, -6.293, 11.395], [-9.083, -9.439, 11.395], [-8.478, 2.098, 11.395], [-3.028, -3.146, 11.395], [-2.422, 8.391, 11.395], [-7.266, -2.098, 11.395], [-5.45, 5.244, 11.395], [-1.211, 4.195, 11.395], [-4.239, 1.049, 11.395], [-5.45, -3.846, 10.459], [-8.478, -6.992, 10.459], [-7.872, 4.545, 10.459], [-2.422, -0.699, 10.459], [-10.9, 1.398, 10.459], [-6.661, 0.35, 10.459], [-4.844, 7.691, 10.459], [-9.689, -2.797, 10.459], [-3.633, 3.496, 10.459], [-4.844, -1.398, 9.532], [-7.872, -4.545, 9.532], [-7.266, 6.992, 9.532], [-1.817, 1.748, 9.532], [-10.294, 3.846, 9.532], [-6.055, 2.797, 9.532], [-4.239, 10.139, 9.532], [-9.083, -0.35, 9.532], [-3.028, 5.943, 9.532], [-4.239, 1.049, 8.518], [-7.266, -2.098, 8.518], [-3.028, -3.146, 8.518], [-1.211, 4.195, 8.518], [-6.055, -6.293, 8.518], [-5.45, 5.244, 8.518], [0.0, 0.0, 8.518], [-8.478, 2.098, 8.518], [-2.422, 8.391, 8.518], [-3.633, 3.496, 7.729], [-6.661, 0.35, 7.729], [-2.422, -0.699, 7.729], [-9.689, -2.797, 7.729], [-5.45, -3.846, 7.729], [-4.844, 7.691, 7.729], [-8.478, -6.992, 7.729], [-7.872, 4.545, 7.729], [-10.9, 1.398, 7.729], [-3.028, 5.943, 7.0], [-6.055, 2.797, 7.0], [-1.817, 1.748, 7.0], [-9.083, -0.35, 7.0], [-4.844, -1.398, 7.0], [-4.239, 10.139, 7.0], [-7.872, -4.545, 7.0], [-7.266, 6.992, 7.0], [-10.294, 3.846, 7.0]]}, "structure_after_dft": {"cell_A": [[-3.633, 12.586, 0.0], [-9.083, -9.439, 0.0], [0.0, 0.0, 25.913]], "symbols": ["Hf", "S", "S", "Hf", "S", "S", "Hf", "S", "S", "Hf", "S", "S", "Hf", "S", "S", "Hf", "S", "S", "Hf", "S", "S", "Hf", "S", "S", "Hf", "S", "S", "Hf", "S", "S", "Hf", "S", "S", "Hf", "S", "S", "Hf", "S", "S", "Mo", "Mo", "Mo", "Mo", "Mo", "Mo", "Mo", "Mo", "Mo", "Mo", "Mo", "Mo", "Mo", "Mo", "Mo", "Mo", "Mo", "Mo", "Mo", "Mo", "Mo", "Mo", "Mo", "Mo", "Mo", "Mo", "Mo", "Mo", "Mo", "Mo", "Mo", "Mo", "Mo", "Mo", "Mo", "Mo", "Mo", "Mo", "Mo", "Mo", "Mo", "Mo", "Mo", "Mo", "Mo", "Mo", "Mo", "Mo", "Mo", "Mo", "Mo", "Mo", "Mo", "Mo", "Mo", "Mo", "Mo", "Mo", "Mo", "Mo", "Mo", "Mo", "Mo", "Mo", "Mo", "Mo", "Mo", "Mo", "Mo", "Mo", "Mo", "Mo", "Mo", "Mo", "Mo", "Mo", "Mo", "Mo", "Mo", "Mo", "Mo"], "positions_A": [[-15.735, -0.705, 17.235], [-15.889, 1.387, 18.589], [-13.853, 0.323, 15.768], [-17.572, 2.461, 16.917], [-17.607, 4.449, 18.444], [-15.405, 3.315, 15.659], [-19.352, 5.499, 16.95], [-19.274, 7.504, 18.625], [-17.412, 6.601, 15.534], [-13.905, 2.38, 17.447], [-14.101, 4.439, 18.898], [-12.062, 3.722, 16.187], [-15.775, 5.455, 17.106], [-15.797, 7.573, 18.665], [-13.685, 6.482, 16.182], [-17.554, 8.696, 17.254], [-17.544, 10.814, 18.64], [-15.733, 9.712, 15.783], [-12.097, 5.566, 17.963], [-12.065, 7.863, 18.918], [-10.485, 6.497, 16.201], [-13.946, 8.736, 17.466], [-13.813, 10.953, 18.608], [-12.392, 9.579, 15.684], [-15.706, 11.856, 17.249], [-15.624, 13.934, 18.674], [-13.953, 13.069, 15.539], [-8.414, 5.585, 17.499], [-8.494, 7.78, 18.676], [-6.7, 6.629, 15.808], [-10.357, 8.819, 17.142], [-10.276, 10.924, 18.44], [-8.576, 9.64, 15.533], [-12.038, 11.873, 16.94], [-11.989, 13.911, 18.45], [-10.282, 12.913, 15.373], [-13.786, 15.018, 17.156], [-13.76, 16.979, 18.93], [-12.089, 16.396, 15.711], [-2.488, 8.329, 14.114], [-5.468, 5.327, 14.108], [-1.189, 4.233, 14.01], [-8.52, 1.91, 14.257], [-4.385, 1.178, 14.293], [-0.047, 0.004, 14.007], [-7.077, -2.041, 14.281], [-6.573, 9.43, 14.112], [-9.674, 6.262, 14.0], [-10.907, 1.43, 13.237], [-4.847, 7.692, 13.187], [-9.659, -2.761, 13.252], [-7.859, 4.503, 13.257], [-3.598, 3.488, 13.24], [-8.48, -6.993, 13.212], [-6.664, 0.35, 13.088], [-2.47, -0.694, 13.246], [-5.47, -3.868, 13.232], [-10.294, 3.846, 12.312], [-4.239, 10.139, 12.312], [-9.083, -0.35, 12.312], [-7.266, 6.992, 12.312], [-3.028, 5.943, 12.312], [-7.872, -4.545, 12.312], [-6.055, 2.797, 12.312], [-1.817, 1.748, 12.312], [-4.844, -1.398, 12.312], [-6.055, -6.293, 11.411], [-9.083, -9.439, 11.411], [-8.478, 2.098, 11.411], [-3.028, -3.146, 11.411], [-2.422, 8.391, 11.411], [-7.266, -2.098, 11.411], [-5.45, 5.244, 11.411], [-1.211, 4.195, 11.411], [-4.239, 1.049, 11.411], [-5.45, -3.846, 10.427], [-8.478, -6.992, 10.427], [-7.872, 4.545, 10.427], [-2.422, -0.699, 10.427], [-10.9, 1.398, 10.427], [-6.661, 0.35, 10.427], [-4.844, 7.691, 10.427], [-9.689, -2.797, 10.427], [-3.633, 3.496, 10.427], [-4.844, -1.398, 9.54], [-7.872, -4.545, 9.54], [-7.266, 6.992, 9.54], [-1.817, 1.748, 9.54], [-10.294, 3.846, 9.54], [-6.055, 2.797, 9.54], [-4.239, 10.139, 9.54], [-9.083, -0.35, 9.54], [-3.028, 5.943, 9.54], [-4.239, 1.049, 8.511], [-7.266, -2.098, 8.511], [-3.028, -3.146, 8.511], [-1.211, 4.195, 8.511], [-6.055, -6.293, 8.511], [-5.45, 5.244, 8.511], [0.0, 0.0, 8.511], [-8.478, 2.098, 8.511], [-2.422, 8.391, 8.511], [-3.633, 3.496, 7.77], [-6.661, 0.35, 7.77], [-2.422, -0.699, 7.77], [-9.689, -2.797, 7.77], [-5.45, -3.846, 7.77], [-4.844, 7.691, 7.77], [-8.478, -6.992, 7.77], [-7.872, 4.545, 7.77], [-10.9, 1.398, 7.77], [-3.028, 5.943, 7.019], [-6.055, 2.797, 7.019], [-1.817, 1.748, 7.019], [-9.083, -0.35, 7.019], [-4.844, -1.398, 7.019], [-4.239, 10.139, 7.019], [-7.872, -4.545, 7.019], [-7.266, 6.992, 7.019], [-10.294, 3.846, 7.019]]}}, {"contact_thickness": "10 planes", "contact_strains": [-0.0178, -0.0178], "area_A2": 148.61, "weight": 0.5, "values": {"electron_barrier_eV": 0.348, "hole_barrier_eV": 1.705, "work_function_of_slab_underside_eV": 4.043, "vacuum_level_change_on_adding_sheet_eV": 0.983, "rigid_work_of_separation_J_per_m2": 2.193, "spacing_between_outer_planes_A": 1.65}, "largest_force_eV_per_A": 0.027, "structure_from_learned_potential": {"cell_A": [[-3.633, 12.586, 0.0], [-9.083, -9.439, 0.0], [0.0, 0.0, 26.848]], "symbols": ["Hf", "S", "S", "Hf", "S", "S", "Hf", "S", "S", "Hf", "S", "S", "Hf", "S", "S", "Hf", "S", "S", "Hf", "S", "S", "Hf", "S", "S", "Hf", "S", "S", "Hf", "S", "S", "Hf", "S", "S", "Hf", "S", "S", "Hf", "S", "S", "Mo", "Mo", "Mo", "Mo", "Mo", "Mo", "Mo", "Mo", "Mo", "Mo", "Mo", "Mo", "Mo", "Mo", "Mo", "Mo", "Mo", "Mo", "Mo", "Mo", "Mo", "Mo", "Mo", "Mo", "Mo", "Mo", "Mo", "Mo", "Mo", "Mo", "Mo", "Mo", "Mo", "Mo", "Mo", "Mo", "Mo", "Mo", "Mo", "Mo", "Mo", "Mo", "Mo", "Mo", "Mo", "Mo", "Mo", "Mo", "Mo", "Mo", "Mo", "Mo", "Mo", "Mo", "Mo", "Mo", "Mo", "Mo", "Mo", "Mo", "Mo", "Mo", "Mo", "Mo", "Mo", "Mo", "Mo", "Mo", "Mo", "Mo", "Mo", "Mo", "Mo", "Mo", "Mo", "Mo", "Mo", "Mo", "Mo", "Mo", "Mo", "Mo", "Mo", "Mo", "Mo", "Mo", "Mo", "Mo", "Mo", "Mo"], "positions_A": [[-18.23, -4.812, 18.109], [-18.157, -2.701, 19.396], [-16.454, -3.976, 16.47], [-19.976, -1.8, 17.897], [-19.838, 0.248, 19.422], [-18.15, -0.728, 16.372], [-21.648, 1.378, 18.17], [-21.636, 3.355, 19.848], [-19.979, 2.728, 16.646], [-16.307, -1.769, 17.897], [-16.424, 0.243, 19.413], [-14.22, -0.857, 16.6], [-18.15, 1.373, 17.92], [-18.088, 3.326, 19.578], [-16.193, 2.384, 16.478], [-19.92, 4.568, 18.395], [-20.01, 6.74, 19.618], [-18.186, 5.576, 16.757], [-14.572, 1.254, 18.114], [-14.594, 3.373, 19.623], [-12.52, 2.273, 17.078], [-16.343, 4.526, 18.195], [-16.334, 6.619, 19.626], [-14.526, 5.528, 16.742], [-18.138, 7.672, 18.18], [-18.29, 9.782, 19.554], [-16.297, 8.721, 16.735], [-10.888, 1.368, 18.837], [-10.855, 3.659, 19.819], [-9.269, 2.323, 17.095], [-12.766, 4.521, 18.369], [-12.609, 6.727, 19.558], [-11.161, 5.38, 16.602], [-14.517, 7.65, 18.184], [-14.406, 9.73, 19.636], [-12.738, 8.89, 16.481], [-16.302, 10.75, 18.364], [-16.515, 12.831, 19.819], [-14.461, 12.067, 17.091], [-2.464, 8.38, 14.881], [-5.368, 5.205, 14.986], [-1.288, 4.153, 14.994], [-8.447, 2.071, 14.874], [-4.231, 1.129, 14.982], [0.01, 0.053, 14.885], [-7.285, -2.272, 15.12], [-6.804, 9.535, 15.14], [-9.527, 6.367, 15.138], [-10.903, 1.399, 14.106], [-4.9, 7.709, 14.156], [-9.701, -2.785, 14.145], [-7.877, 4.532, 14.146], [-3.633, 3.496, 14.072], [-8.436, -6.949, 14.158], [-6.653, 0.296, 14.162], [-2.406, -0.698, 14.146], [-5.453, -3.842, 13.997], [-10.294, 3.846, 13.255], [-4.239, 10.139, 13.255], [-9.083, -0.35, 13.255], [-7.266, 6.992, 13.255], [-3.028, 5.943, 13.255], [-7.872, -4.545, 13.255], [-6.055, 2.797, 13.255], [-1.817, 1.748, 13.255], [-4.844, -1.398, 13.255], [-6.055, -6.293, 12.344], [-9.083, -9.439, 12.344], [-8.478, 2.098, 12.344], [-3.028, -3.146, 12.344], [-2.422, 8.391, 12.344], [-7.266, -2.098, 12.344], [-5.45, 5.244, 12.344], [-1.211, 4.195, 12.344], [-4.239, 1.049, 12.344], [-5.45, -3.846, 11.369], [-8.478, -6.992, 11.369], [-7.872, 4.545, 11.369], [-2.422, -0.699, 11.369], [-10.9, 1.398, 11.369], [-6.661, 0.35, 11.369], [-4.844, 7.691, 11.369], [-9.689, -2.797, 11.369], [-3.633, 3.496, 11.369], [-4.844, -1.398, 10.461], [-7.872, -4.545, 10.461], [-7.266, 6.992, 10.461], [-1.817, 1.748, 10.461], [-10.294, 3.846, 10.461], [-6.055, 2.797, 10.461], [-4.239, 10.139, 10.461], [-9.083, -0.35, 10.461], [-3.028, 5.943, 10.461], [-4.239, 1.049, 9.512], [-7.266, -2.098, 9.512], [-3.028, -3.146, 9.512], [-1.211, 4.195, 9.512], [-6.055, -6.293, 9.512], [-5.45, 5.244, 9.512], [0.0, 0.0, 9.512], [-8.478, 2.098, 9.512], [-2.422, 8.391, 9.512], [-3.633, 3.496, 8.505], [-6.661, 0.35, 8.505], [-2.422, -0.699, 8.505], [-9.689, -2.797, 8.505], [-5.45, -3.846, 8.505], [-4.844, 7.691, 8.505], [-8.478, -6.992, 8.505], [-7.872, 4.545, 8.505], [-10.9, 1.398, 8.505], [-3.028, 5.943, 7.724], [-6.055, 2.797, 7.724], [-1.817, 1.748, 7.724], [-9.083, -0.35, 7.724], [-4.844, -1.398, 7.724], [-4.239, 10.139, 7.724], [-7.872, -4.545, 7.724], [-7.266, 6.992, 7.724], [-10.294, 3.846, 7.724], [-2.422, 8.391, 7.0], [-5.45, 5.244, 7.0], [-1.211, 4.195, 7.0], [-8.478, 2.098, 7.0], [-4.239, 1.049, 7.0], [0.0, 0.0, 7.0], [-7.266, -2.098, 7.0], [-3.028, -3.146, 7.0], [-6.055, -6.293, 7.0]]}, "structure_after_dft": {"cell_A": [[-3.633, 12.586, 0.0], [-9.083, -9.439, 0.0], [0.0, 0.0, 26.848]], "symbols": ["Hf", "S", "S", "Hf", "S", "S", "Hf", "S", "S", "Hf", "S", "S", "Hf", "S", "S", "Hf", "S", "S", "Hf", "S", "S", "Hf", "S", "S", "Hf", "S", "S", "Hf", "S", "S", "Hf", "S", "S", "Hf", "S", "S", "Hf", "S", "S", "Mo", "Mo", "Mo", "Mo", "Mo", "Mo", "Mo", "Mo", "Mo", "Mo", "Mo", "Mo", "Mo", "Mo", "Mo", "Mo", "Mo", "Mo", "Mo", "Mo", "Mo", "Mo", "Mo", "Mo", "Mo", "Mo", "Mo", "Mo", "Mo", "Mo", "Mo", "Mo", "Mo", "Mo", "Mo", "Mo", "Mo", "Mo", "Mo", "Mo", "Mo", "Mo", "Mo", "Mo", "Mo", "Mo", "Mo", "Mo", "Mo", "Mo", "Mo", "Mo", "Mo", "Mo", "Mo", "Mo", "Mo", "Mo", "Mo", "Mo", "Mo", "Mo", "Mo", "Mo", "Mo", "Mo", "Mo", "Mo", "Mo", "Mo", "Mo", "Mo", "Mo", "Mo", "Mo", "Mo", "Mo", "Mo", "Mo", "Mo", "Mo", "Mo", "Mo", "Mo", "Mo", "Mo", "Mo", "Mo", "Mo", "Mo"], "positions_A": [[-18.232, -4.817, 18.059], [-18.158, -2.713, 19.362], [-16.446, -3.989, 16.457], [-19.922, -1.773, 17.859], [-19.87, 0.27, 19.371], [-18.165, -0.721, 16.297], [-21.664, 1.382, 18.077], [-21.642, 3.347, 19.835], [-19.975, 2.754, 16.624], [-16.369, -1.732, 17.841], [-16.414, 0.256, 19.365], [-14.217, -0.876, 16.585], [-18.162, 1.313, 17.868], [-18.081, 3.318, 19.539], [-16.208, 2.405, 16.458], [-19.933, 4.54, 18.393], [-20.008, 6.725, 19.594], [-18.197, 5.588, 16.721], [-14.577, 1.262, 18.038], [-14.592, 3.384, 19.585], [-12.496, 2.277, 17.084], [-16.35, 4.509, 18.181], [-16.341, 6.617, 19.581], [-14.545, 5.529, 16.699], [-18.159, 7.676, 18.169], [-18.314, 9.778, 19.509], [-16.289, 8.706, 16.695], [-10.893, 1.371, 18.862], [-10.864, 3.666, 19.819], [-9.287, 2.309, 17.099], [-12.748, 4.534, 18.361], [-12.615, 6.744, 19.521], [-11.177, 5.384, 16.598], [-14.513, 7.659, 18.179], [-14.423, 9.739, 19.594], [-12.75, 8.87, 16.463], [-16.333, 10.769, 18.357], [-16.528, 12.833, 19.809], [-14.49, 12.104, 17.092], [-2.468, 8.395, 14.899], [-5.367, 5.226, 15.008], [-1.276, 4.14, 15.009], [-8.46, 2.065, 14.896], [-4.25, 1.128, 15.004], [0.023, 0.038, 14.903], [-7.326, -2.288, 15.175], [-6.8, 9.584, 15.204], [-9.492, 6.335, 15.199], [-10.902, 1.398, 14.118], [-4.894, 7.702, 14.157], [-9.698, -2.77, 14.146], [-7.888, 4.522, 14.142], [-3.635, 3.497, 14.095], [-8.442, -6.958, 14.16], [-6.652, 0.303, 14.165], [-2.391, -0.705, 14.147], [-5.452, -3.845, 14.0], [-10.294, 3.846, 13.231], [-4.239, 10.139, 13.231], [-9.083, -0.35, 13.231], [-7.266, 6.992, 13.231], [-3.028, 5.943, 13.231], [-7.872, -4.545, 13.231], [-6.055, 2.797, 13.231], [-1.817, 1.748, 13.231], [-4.844, -1.398, 13.231], [-6.055, -6.293, 12.325], [-9.083, -9.439, 12.325], [-8.478, 2.098, 12.325], [-3.028, -3.146, 12.325], [-2.422, 8.391, 12.325], [-7.266, -2.098, 12.325], [-5.45, 5.244, 12.325], [-1.211, 4.195, 12.325], [-4.239, 1.049, 12.325], [-5.45, -3.846, 11.39], [-8.478, -6.992, 11.39], [-7.872, 4.545, 11.39], [-2.422, -0.699, 11.39], [-10.9, 1.398, 11.39], [-6.661, 0.35, 11.39], [-4.844, 7.691, 11.39], [-9.689, -2.797, 11.39], [-3.633, 3.496, 11.39], [-4.844, -1.398, 10.459], [-7.872, -4.545, 10.459], [-7.266, 6.992, 10.459], [-1.817, 1.748, 10.459], [-10.294, 3.846, 10.459], [-6.055, 2.797, 10.459], [-4.239, 10.139, 10.459], [-9.083, -0.35, 10.459], [-3.028, 5.943, 10.459], [-4.239, 1.049, 9.528], [-7.266, -2.098, 9.528], [-3.028, -3.146, 9.528], [-1.211, 4.195, 9.528], [-6.055, -6.293, 9.528], [-5.45, 5.244, 9.528], [0.0, 0.0, 9.528], [-8.478, 2.098, 9.528], [-2.422, 8.391, 9.528], [-3.633, 3.496, 8.56], [-6.661, 0.35, 8.56], [-2.422, -0.699, 8.56], [-9.689, -2.797, 8.56], [-5.45, -3.846, 8.56], [-4.844, 7.691, 8.56], [-8.478, -6.992, 8.56], [-7.872, 4.545, 8.56], [-10.9, 1.398, 8.56], [-3.028, 5.943, 7.763], [-6.055, 2.797, 7.763], [-1.817, 1.748, 7.763], [-9.083, -0.35, 7.763], [-4.844, -1.398, 7.763], [-4.239, 10.139, 7.763], [-7.872, -4.545, 7.763], [-7.266, 6.992, 7.763], [-10.294, 3.846, 7.763], [-2.422, 8.391, 7.012], [-5.45, 5.244, 7.012], [-1.211, 4.195, 7.012], [-8.478, 2.098, 7.012], [-4.239, 1.049, 7.012], [0.0, 0.0, 7.012], [-7.266, -2.098, 7.012], [-3.028, -3.146, 7.012], [-6.055, -6.293, 7.012]]}}], "notes_on_the_results": {"notes": ["in the first cell, the atoms of the sheet's lowest plane lie from 1.24 to 2.07 Å over the contact's top plane, and the barriers are means over places that differ by up to 0.24 eV", "in the second cell, the atoms of the sheet's lowest plane lie from 1.26 to 2.07 Å over the contact's top plane, and the barriers are means over places that differ by up to 0.18 eV", "the sheet is bound by over 2 J/m², so mixed states probably fill its gap, and the barriers only say where the free sheet's edges would lie"]}, "run_times": ["starting structure from the learned potential PET-MAD, 2 runs (120 to 129 atoms): 63 to 67 s each on 16 vCPUs (Intel Xeon).", "r²SCAN+rVV10 relaxation in our DFT code, 2 runs (120 to 129 atoms): 536 to 782 s each on 60 vCPUs (AMD EPYC, Intel Xeon).", "r²SCAN+rVV10 single point in our DFT code, 2 runs (120 to 129 atoms): 305 to 320 s each on 60 vCPUs (AMD EPYC, Intel Xeon).", "r²SCAN+rVV10 single points on the whole and its two parts in our DFT code, 2 runs (120 to 129 atoms): 278 to 475 s each on 60 vCPUs (AMD EPYC, Intel Xeon)."]}